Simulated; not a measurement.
{"series": "A free film of ZrO2 with faces that come from the fluorite cube's {111}, 5 layers of cations thick, at its crystal's own lattice, with 1 × (HCl taken up) on each face of the cell", "what_changes": "the phase and its face", "about": "These values are gathered from the members' own records, and the series may have further members that aren't given here. A pair of members is compared in the methods that have both. The methods disagree on it if two put it in opposite orders, each by more than any stated margin, and it's otherwise too close to tell if one is within that margin. Signs are counted likewise. A percentage is null where the mean size is within the margin. Agreement between methods doesn't show that they're right.", "quantities": [{"quantity": "the mean surface energy of its two faces, against free HCl at 0 K, in J/m²", "methods_and_checks": ["Single points, in VASP unless another code is named, on r²SCAN+rVV10 structures that the learned potential PET-MAD searched, at 0 K with static nuclei. One-shot HSE06 is HSE06's energy and levels on r²SCAN+rVV10's orbitals, without self-consistency. It hasn't been checked against measurements. A search with twice the effort, from another seed, found a lower form, by over 0.02 J/m², in 3 of 34 films with an ending or moved ions that keep their phase. The largest gain was 0.09 J/m², or 8% of their mean surface energy. The records give the forms so found, but a film with no such start may have missed as much."], "members": [{"member": "monoclinic (P2₁/c), (-111)", "r²SCAN+rVV10": 0.584, "r²SCAN": 0.442, "PBEsol": 0.423, "LDA": 0.499, "one-shot HSE06": 0.407}, {"member": "monoclinic (P2₁/c), (111)", "r²SCAN+rVV10": 0.91, "r²SCAN": 0.74, "PBEsol": 0.707, "LDA": 0.829, "one-shot HSE06": 0.68}, {"member": "polar orthorhombic (Pca2₁), (111)", "note": "A film that we count as having left this phase is 0.05 J/m² lower in r²SCAN+rVV10. Its faces have over 11 μC/cm² of uncancelled charge."}, {"member": "tetragonal (P4₂/nmc), (101)", "r²SCAN+rVV10": 0.727, "r²SCAN": 0.551, "PBEsol": 0.536, "LDA": 0.66, "one-shot HSE06": 0.499}], "agreement": {"margin": 0.02, "all methods": {"on_each_member's_sign": {"agree": 3, "disagree": 0}, "on_each_pair's_order": {"agree": 3, "disagree": 0}}, "r²SCAN against r²SCAN+rVV10": {"on_each_member's_sign": {"agree": 3, "disagree": 0}, "on_each_pair's_order": {"agree": 3, "disagree": 0}, "mean_difference": -0.163, "mean_absolute_difference_as_percent_of_the_mean_size": 22.0, "mean_absolute_difference_in_changes_between_members_as_percent_of_their_mean_size": 10.4}, "PBEsol against r²SCAN+rVV10": {"on_each_member's_sign": {"agree": 3, "disagree": 0}, "on_each_pair's_order": {"agree": 3, "disagree": 0}, "mean_difference": -0.185, "mean_absolute_difference_as_percent_of_the_mean_size": 25.0, "mean_absolute_difference_in_changes_between_members_as_percent_of_their_mean_size": 12.9}, "LDA against r²SCAN+rVV10": {"on_each_member's_sign": {"agree": 3, "disagree": 0}, "on_each_pair's_order": {"agree": 3, "disagree": 0}, "mean_difference": -0.0777, "mean_absolute_difference_as_percent_of_the_mean_size": 10.5, "mean_absolute_difference_in_changes_between_members_as_percent_of_their_mean_size": 5.5}, "one-shot HSE06 against r²SCAN+rVV10": {"on_each_member's_sign": {"agree": 3, "disagree": 0}, "on_each_pair's_order": {"agree": 3, "disagree": 0}, "mean_difference": -0.212, "mean_absolute_difference_as_percent_of_the_mean_size": 28.6, "mean_absolute_difference_in_changes_between_members_as_percent_of_their_mean_size": 16.3}}}, {"quantity": "the film's energy over the compound's usual crystal, against free HCl at 0 K, in meV per cation", "methods_and_checks": ["Single points, in VASP unless another code is named, on r²SCAN+rVV10 structures that the learned potential PET-MAD searched, at 0 K with static nuclei. One-shot HSE06 is HSE06's energy and levels on r²SCAN+rVV10's orbitals, without self-consistency. It hasn't been checked against measurements. A search with twice the effort, from another seed, found a lower form, by over 0.02 J/m², in 3 of 34 films with an ending or moved ions that keep their phase. The largest gain was 0.09 J/m², or 8% of their mean surface energy. The records give the forms so found, but a film with no such start may have missed as much."], "members": [{"member": "monoclinic (P2₁/c), (-111)", "r²SCAN+rVV10": 161.8, "r²SCAN": 122.5, "PBEsol": 117.1, "LDA": 138.1, "one-shot HSE06": 112.8}, {"member": "monoclinic (P2₁/c), (111)", "r²SCAN+rVV10": 280.7, "r²SCAN": 228.3, "PBEsol": 218.2, "LDA": 255.7, "one-shot HSE06": 209.7}, {"member": "polar orthorhombic (Pca2₁), (111)", "note": "A film that we count as having left this phase is 0.05 J/m² lower in r²SCAN+rVV10. Its faces have over 11 μC/cm² of uncancelled charge.", "r²SCAN+rVV10": 290.3, "r²SCAN": 254.2, "PBEsol": 246.1, "LDA": 264.2, "one-shot HSE06": 245.3}, {"member": "tetragonal (P4₂/nmc), (101)", "r²SCAN+rVV10": 267.2, "r²SCAN": 236.2, "PBEsol": 230.7, "LDA": 242.0, "one-shot HSE06": 238.1}], "agreement": {"margin": 3.0, "all methods": {"on_each_member's_sign": {"agree": 4, "disagree": 0}, "on_each_pair's_order": {"agree": 5, "disagree": 1}}, "r²SCAN against r²SCAN+rVV10": {"on_each_member's_sign": {"agree": 4, "disagree": 0}, "on_each_pair's_order": {"agree": 5, "disagree": 1}, "mean_difference": -39.7, "mean_absolute_difference_as_percent_of_the_mean_size": 15.9, "mean_absolute_difference_in_changes_between_members_as_percent_of_their_mean_size": 16.9}, "PBEsol against r²SCAN+rVV10": {"on_each_member's_sign": {"agree": 4, "disagree": 0}, "on_each_pair's_order": {"agree": 5, "disagree": 1}, "mean_difference": -47.0, "mean_absolute_difference_as_percent_of_the_mean_size": 18.8, "mean_absolute_difference_in_changes_between_members_as_percent_of_their_mean_size": 19.7}, "LDA against r²SCAN+rVV10": {"on_each_member's_sign": {"agree": 4, "disagree": 0}, "on_each_pair's_order": {"agree": 6, "disagree": 0}, "mean_difference": -25.0, "mean_absolute_difference_as_percent_of_the_mean_size": 10.0, "mean_absolute_difference_in_changes_between_members_as_percent_of_their_mean_size": 1.9}, "one-shot HSE06 against r²SCAN+rVV10": {"on_each_member's_sign": {"agree": 4, "disagree": 0}, "on_each_pair's_order": {"agree": 5, "disagree": 1}, "mean_difference": -48.5, "mean_absolute_difference_as_percent_of_the_mean_size": 19.4, "mean_absolute_difference_in_changes_between_members_as_percent_of_their_mean_size": 32.5}}}, {"quantity": "the film's gap, in eV", "methods_and_checks": ["Single points, in VASP unless another code is named, on r²SCAN+rVV10 structures that the learned potential PET-MAD searched, at 0 K with static nuclei. One-shot HSE06 is HSE06's energy and levels on r²SCAN+rVV10's orbitals, without self-consistency. The crystals' ionisation energies in HSE06, one-shot or self-consistent, against 9 from photoemission on oxides and GaN: 7% off on average (our mark is 10%), and 3 are too large in size; the changes between them are 71% off (mark 50%), and 24 of 27 go the right way. This missed our marks. A search with twice the effort, from another seed, found a lower form, by over 0.02 J/m², in 3 of 34 films with an ending or moved ions that keep their phase. The largest gain was 0.09 J/m², or 8% of their mean surface energy. The records give the forms so found, but a film with no such start may have missed as much. With hydrogen on the faces, the levels depend on which of several nearly tied arrangements is lowest. In 33 of our first 94 watered films with several forms, those within 0.1 eV of each other differed by over 0.5 eV in the vacuum's step, and by up to 1.9 eV, or 30% of an ionisation energy. One-shot gaps are wider than self-consistent ones by 10% in TiO2, 32% in CeO2, and within 5% of them in our other compounds that had both."], "members": [{"member": "monoclinic (P2₁/c), (-111)", "r²SCAN+rVV10": 4.09, "one-shot HSE06": 5.23}, {"member": "monoclinic (P2₁/c), (111)", "r²SCAN+rVV10": 4.04, "one-shot HSE06": 5.18}, {"member": "polar orthorhombic (Pca2₁), (111)", "note": "A film that we count as having left this phase is 0.05 J/m² lower in r²SCAN+rVV10. Its faces have over 11 μC/cm² of uncancelled charge.", "r²SCAN+rVV10": 3.02, "one-shot HSE06": 4.18}, {"member": "tetragonal (P4₂/nmc), (101)", "r²SCAN+rVV10": 4.25, "one-shot HSE06": 5.43}], "agreement": {"margin": 0.05, "one-shot HSE06 against r²SCAN+rVV10": {"on_each_member's_sign": {"agree": 4, "disagree": 0}, "on_each_pair's_order": {"agree": 5, "disagree": 0, "too_close_to_tell": 1}, "mean_difference": 1.15, "mean_absolute_difference_as_percent_of_the_mean_size": 30.0, "mean_absolute_difference_in_changes_between_members_as_percent_of_their_mean_size": 3.7}}}, {"quantity": "the crystal's ionisation energy through the film's faces, as their mean, in eV", "methods_and_checks": ["Single points, in VASP unless another code is named, on r²SCAN+rVV10 structures that the learned potential PET-MAD searched, at 0 K with static nuclei. One-shot HSE06 is HSE06's energy and levels on r²SCAN+rVV10's orbitals, without self-consistency. The crystals' ionisation energies in HSE06, one-shot or self-consistent, against 9 from photoemission on oxides and GaN: 7% off on average (our mark is 10%), and 3 are too large in size; the changes between them are 71% off (mark 50%), and 24 of 27 go the right way. This missed our marks. A search with twice the effort, from another seed, found a lower form, by over 0.02 J/m², in 3 of 34 films with an ending or moved ions that keep their phase. The largest gain was 0.09 J/m², or 8% of their mean surface energy. The records give the forms so found, but a film with no such start may have missed as much. With hydrogen on the faces, the levels depend on which of several nearly tied arrangements is lowest. In 33 of our first 94 watered films with several forms, those within 0.1 eV of each other differed by over 0.5 eV in the vacuum's step, and by up to 1.9 eV, or 30% of an ionisation energy. One-shot gaps are wider than self-consistent ones by 10% in TiO2, 32% in CeO2, and within 5% of them in our other compounds that had both."], "members": [{"member": "monoclinic (P2₁/c), (-111)", "r²SCAN+rVV10": 7.35, "one-shot HSE06": 8.08}, {"member": "monoclinic (P2₁/c), (111)", "r²SCAN+rVV10": 8.07, "one-shot HSE06": 8.8}, {"member": "polar orthorhombic (Pca2₁), (111)", "note": "A film that we count as having left this phase is 0.05 J/m² lower in r²SCAN+rVV10. Its faces have over 11 μC/cm² of uncancelled charge."}, {"member": "tetragonal (P4₂/nmc), (101)", "r²SCAN+rVV10": 8.14, "one-shot HSE06": 8.86}], "agreement": {"margin": 0.05, "one-shot HSE06 against r²SCAN+rVV10": {"on_each_member's_sign": {"agree": 3, "disagree": 0}, "on_each_pair's_order": {"agree": 3, "disagree": 0}, "mean_difference": 0.727, "mean_absolute_difference_as_percent_of_the_mean_size": 9.3, "mean_absolute_difference_in_changes_between_members_as_percent_of_their_mean_size": 1.3}}}, {"quantity": "the energy of the change from the bare film, against free HCl at 0 K, in eV for each (HCl taken up)", "methods_and_checks": ["Single points, in VASP unless another code is named, on r²SCAN+rVV10 structures that the learned potential PET-MAD searched, at 0 K with static nuclei. One-shot HSE06 is HSE06's energy and levels on r²SCAN+rVV10's orbitals, without self-consistency. It hasn't been checked against measurements. A search with twice the effort, from another seed, found a lower form, by over 0.02 J/m², in 3 of 34 films with an ending or moved ions that keep their phase. The largest gain was 0.09 J/m², or 8% of their mean surface energy. The records give the forms so found, but a film with no such start may have missed as much."], "members": [{"member": "monoclinic (P2₁/c), (-111)", "r²SCAN+rVV10": -2.156, "r²SCAN": -1.933, "PBEsol": -1.826, "LDA": -2.202, "one-shot HSE06": -1.763}, {"member": "monoclinic (P2₁/c), (111)", "r²SCAN+rVV10": -2.017, "r²SCAN": -1.851, "PBEsol": -1.774, "LDA": -2.128, "one-shot HSE06": -1.735}, {"member": "polar orthorhombic (Pca2₁), (111)", "note": "A film that we count as having left this phase is 0.05 J/m² lower in r²SCAN+rVV10. Its faces have over 11 μC/cm² of uncancelled charge.", "r²SCAN+rVV10": -1.982, "r²SCAN": -1.809, "PBEsol": -1.749, "LDA": -2.14, "one-shot HSE06": -1.728}, {"member": "tetragonal (P4₂/nmc), (101)", "r²SCAN+rVV10": -2.083, "r²SCAN": -1.951, "PBEsol": -1.86, "LDA": -2.132, "one-shot HSE06": -1.876}], "agreement": {"margin": 0.03, "all methods": {"on_each_member's_sign": {"agree": 4, "disagree": 0}, "on_each_pair's_order": {"agree": 1, "disagree": 1, "too_close_to_tell": 4}}, "r²SCAN against r²SCAN+rVV10": {"on_each_member's_sign": {"agree": 4, "disagree": 0}, "on_each_pair's_order": {"agree": 5, "disagree": 0, "too_close_to_tell": 1}, "mean_difference": 0.174, "mean_absolute_difference_as_percent_of_the_mean_size": 8.4, "mean_absolute_difference_in_changes_between_members_as_percent_of_their_mean_size": 47.6}, "PBEsol against r²SCAN+rVV10": {"on_each_member's_sign": {"agree": 4, "disagree": 0}, "on_each_pair's_order": {"agree": 4, "disagree": 1, "too_close_to_tell": 1}, "mean_difference": 0.257, "mean_absolute_difference_as_percent_of_the_mean_size": 12.5, "mean_absolute_difference_in_changes_between_members_as_percent_of_their_mean_size": 56.3}, "LDA against r²SCAN+rVV10": {"on_each_member's_sign": {"agree": 4, "disagree": 0}, "on_each_pair's_order": {"agree": 3, "disagree": 0, "too_close_to_tell": 3}, "mean_difference": -0.091, "mean_absolute_difference_as_percent_of_the_mean_size": 4.4, "mean_absolute_difference_in_changes_between_members_as_percent_of_their_mean_size": 67.7}, "one-shot HSE06 against r²SCAN+rVV10": {"on_each_member's_sign": {"agree": 4, "disagree": 0}, "on_each_pair's_order": {"agree": 3, "disagree": 1, "too_close_to_tell": 2}, "mean_difference": 0.284, "mean_absolute_difference_as_percent_of_the_mean_size": 13.8, "mean_absolute_difference_in_changes_between_members_as_percent_of_their_mean_size": 99.7}}}, {"quantity": "the mean surface stress, in N/m", "methods_and_checks": ["Single points, in VASP unless another code is named, on r²SCAN+rVV10 structures that the learned potential PET-MAD searched, at 0 K with static nuclei. One-shot HSE06 is HSE06's energy and levels on r²SCAN+rVV10's orbitals, without self-consistency. It hasn't been checked against measurements. A search with twice the effort, from another seed, found a lower form, by over 0.02 J/m², in 3 of 34 films with an ending or moved ions that keep their phase. The largest gain was 0.09 J/m², or 8% of their mean surface energy. The records give the forms so found, but a film with no such start may have missed as much."], "members": [{"member": "monoclinic (P2₁/c), (-111)", "r²SCAN+rVV10": 2.35}, {"member": "monoclinic (P2₁/c), (111)", "r²SCAN+rVV10": 2.36}, {"member": "polar orthorhombic (Pca2₁), (111)", "note": "A film that we count as having left this phase is 0.05 J/m² lower in r²SCAN+rVV10. Its faces have over 11 μC/cm² of uncancelled charge."}, {"member": "tetragonal (P4₂/nmc), (101)", "r²SCAN+rVV10": 3.24}]}]}